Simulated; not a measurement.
{"formula": "Tl2AgZnF6", "space_group": "I4/mmm", "property": "band gap", "method": {"name": "HSE06, without phonons or spin–orbit coupling, but for the values that name the coupling", "program": "dft", "known_error": "We have no test on such magnets, and in our tests on 44 magnetic insulators of 3d metals HSE06 missed the measured gap by 0.7 eV on average."}, "notes": ["Whether the gap is direct is judged in the zone of the magnetic cell, which is twice as large as the crystal's primitive cell and folds its bands.", "That is with the moments along c, and is only an estimate, since a magnet's band edges may be other states in the two methods.", "The remaining notes are on the crystal's structure and ground state.", "r²SCAN can choose the wrong magnetic order, or give one to a crystal that really has none."], "structure": {"cell": {"a": 5.886, "c": 8.925}, "sites": [["Tl", "4d", 0, 0.5, 0.25], ["Ag", "2a", 0, 0, 0], ["Zn", "2b", 0, 0, 0.5], ["F", "4e", 0, 0, 0.2808], ["F", "8h", 0.2541, 0.2541, 0]], "relaxed_in": "r²SCAN", "starting_structure": "a calculated one from the Alexandria database"}, "values": {"band_gap_eV": 2.12, "gap_type": "indirect", "least_direct_gap_eV": 2.31, "band_gap_with_spin_orbit_eV": 2.12, "sizes_of_the_largest_moments_within_atomic_spheres_μB": {"Ag": 0.62}}, "ground_state": {"method": "r²SCAN", "program": "dft", "energy_above_hull_meV_per_atom": 48, "band_gap_eV": 0.54, "band_gap_with_spin_orbit_eV": 0.54, "magnetic_order": "antiferromagnetic"}, "notes_on_the_results": {"notes": ["Spin–orbit coupling doesn't change the gap in r²SCAN on this structure, and so is taken not to change HSE06's."]}, "run_times": {"this_property": ["HSE06 single point with band energies (20 atoms, 32 k-points, bands at 2 k-points, spin-polarised): 22 s on 16 vCPUs (AMD EPYC)."]}}